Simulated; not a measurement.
{"material": "amorphous SiO₂/largely crystalline HfO₂ with an oxide layer of 75% Ce and 25% Al", "family": "dipole layers between amorphous silica and largely crystalline hafnia", "design": {"dopant": "Al", "codopant": "Ce", "share": 75}, "added_cations_1e14_per_cm2": {"Al": 1.81, "Ce": 5.44}, "method": "Learned potentials made this structure. NEP89 quenched the two films, and PET-MAD relaxed them, and then, with every mass set to 25 u, melted the middle of the stack at 5000 K, held it at 3200 K for 4.5 ps, cooled it to 1400 K in 9 ps and then to 100 K, and relaxed it. r²SCAN at 500 eV (PAW, Γ point, dipole correction) then relaxed it for up to 12 steps, towards 0.12 eV/Å. Atoms tagged 0 stayed where the potentials put them, and those tagged 2 moved as one body. The undoped stacks' and crystalline oxides' values were calculated beforehand in the DFT code, with the same PAW files. A threshold shift is the vacuum step of a blank, which is the same stack with a layer of HfO₂, less this stack's.", "check_against_measurements": "This method missed its check: for six elements, differences between mean shifts were 0.32 V off, where 0.25 was allowed and predicting no change gives 0.44. That supports a large change's direction, and not its size. The other quantities are unchecked. Measured with Al alone, in other stacks: +40 mV for each 10¹⁴/cm² (Suarez-Segovia et al., IEEE Electron Device Letters), and +0.12 V for 0.56 nm of its oxide (Zheng et al., IEEE Transactions on Electron Devices, 2022). No measured shift was compared for Ce.", "limits": "There is no silicon channel, gate metal or fixed charge, and the layer was put at the interface by hand. The potentials have no explicit long-range electrostatics. PET-MAD's energies favour large dipoles more than r²SCAN's do, so it probably exaggerates differences between layers. The slab's free faces can set its gap. The melt's height is fixed by an assumed volume for each oxide, which the added thickness mostly repeats.", "note": "This is one small glass. Its step scatters from glass to glass by 0.6 to 1.2 V, depending on the layer, so only the mean of many is a prediction. A state's shares are as the DFT code divides it among the atoms, and another division would give other shares.", "zero_of_the_shifts": "The blank only adds HfO₂ to HfO₂, which should shift nothing, yet its vacuum step lies 0.26 ± 0.05 V from that of the stack with no layer, for an unknown cause. So the zero of these shifts is unsure by about that much, and those from the blank were mostly more negative than the measured ones.", "threshold_shift_of_all_cells_V": {"mean": -0.369, "standard_error": 0.062, "cells": 121, "mean_from_the_stack_with_no_layer": -0.102}, "r2SCAN": {"vacuum_step_hafnia_less_silica_eV": -0.802, "slab_gap_eV": 1.054, "highest_filled_state_shares": {"O": 0.96, "Si": 0.0, "Hf": 0.03, "Al": 0.01, "Ce": 0.0}, "lowest_empty_state_shares": {"O": 0.04, "Si": 0.0, "Hf": 0.0, "Al": 0.0, "Ce": 0.96}, "threshold_shift_V": -0.747, "largest_force_left_eV_per_angstrom": 0.093, "dopants": {"Al": {"effective_coordination_number": 4.27, "oxygen_bond_angstrom": 1.825, "share_of_its_oxygens_on_Si": 0.0, "share_of_its_oxygens_on_Hf": 1.0}, "Ce": {"effective_coordination_number": 4.86, "oxygen_bond_angstrom": 2.223, "share_of_its_oxygens_on_Si": 0.58, "share_of_its_oxygens_on_Hf": 0.54}}, "Si_O_Si_bridges": 39, "oxygens_on_one_Si": 18, "O_O_bonds": 0}, "structure_from_the_learned_potentials": {"cell_angstrom": [10.5, 10.5, 29.0], "elements": "O O Si O O O O O O O Si O O O Si Si O O Si Si O O Si Si O O Si O Si Si O Si Si Si Si Si O Si Si O Si O Si O O O O O Si O O O O O O Si O O O O O O O Si O O Si O O O O O Hf O O Hf O O O O O Hf Hf Hf O Hf O O O O Hf O O O Hf O O Hf Hf O O O O O O O Hf O O O Hf Hf Hf O O O O O O O O Hf O O O Hf Hf Hf O Hf O Hf O O Hf O O O O Hf Hf Hf O O Al O Ce O Ce O O O Ce O O O Ce O O Al O O O O Ce O Ce", "tags": "01011101001011010000100101111100011100000000010100001111011111011111100021121221221111222221221111221121121221112112212122112112122221121122122111111111111111111111111", "positions_angstrom": [[8.918, 8.432, 8.24], [3.507, 0.221, 12.284], [9.775, 1.052, 7.006], [7.905, 10.17, 10.014], [9.813, 8.387, 10.743], [5.585, 0.687, 10.88], [4.837, 8.443, 7.838], [1.66, 8.346, 12.101], [6.283, 1.078, 8.454], [0.777, 1.049, 6.419], [5.959, 7.424, 11.05], [5.702, 6.305, 5.409], [0.768, 0.07, 10.757], [5.047, 6.709, 9.884], [7.134, 6.383, 6.282], [0.398, 9.249, 11.635], [3.78, 4.45, 5.154], [2.109, 9.531, 5.294], [1.842, 8.138, 6.135], [5.511, 2.351, 7.808], [6.419, 6.704, 12.407], [2.535, 3.349, 7.108], [4.111, 5.93, 5.805], [8.83, 3.344, 10.257], [6.579, 3.515, 7.585], [10.282, 0.032, 18.413], [0.504, 1.333, 9.787], [3.524, 3.457, 12.005], [6.066, 4.74, 14.837], [8.529, 8.695, 9.778], [4.159, 5.885, 7.429], [8.142, 3.76, 7.307], [2.794, 3.078, 8.677], [0.456, 3.086, 13.645], [2.296, 4.345, 11.436], [1.818, 6.908, 12.938], [8.94, 2.442, 6.707], [2.239, 0.499, 5.992], [9.228, 8.556, 6.649], [8.087, 7.658, 5.88], [5.133, 6.892, 8.272], [8.111, 5.044, 6.282], [3.501, 2.99, 5.844], [4.367, 2.756, 8.877], [4.866, 2.257, 6.334], [0.298, 6.571, 13.503], [2.849, 6.98, 5.486], [8.761, 4.538, 11.328], [3.508, 9.333, 8.167], [3.264, 0.193, 7.273], [6.653, 6.576, 7.824], [2.259, 8.384, 7.704], [7.418, 7.656, 10.323], [2.33, 5.923, 11.735], [1.706, 5.86, 20.255], [4.387, 10.097, 11.105], [0.204, 7.961, 6.192], [2.307, 4.187, 9.788], [7.623, 2.264, 10.442], [2.997, 0.22, 18.213], [5.178, 8.748, 11.543], [0.983, 3.875, 12.339], [8.663, 4.085, 8.818], [6.88, 0.917, 9.961], [3.575, 9.759, 9.721], [10.236, 2.57, 10.48], [2.628, 0.896, 16.771], [1.904, 1.782, 9.136], [7.772, 10.345, 15.205], [9.102, 10.183, 6.397], [2.8, 1.732, 5.061], [9.939, 0.973, 8.626], [10.358, 8.004, 23.512], [5.141, 0.913, 20.281], [6.75, 3.798, 19.014], [6.858, 2.756, 23.515], [1.464, 4.72, 17.438], [1.611, 4.049, 23.886], [3.358, 1.28, 22.125], [5.997, 1.516, 13.782], [10.356, 9.255, 21.929], [3.358, 2.754, 23.512], [0.012, 3.39, 16.931], [3.351, 7.556, 20.045], [8.628, 8.237, 20.126], [10.277, 7.244, 20.055], [8.608, 1.61, 23.939], [3.358, 6.531, 22.127], [6.859, 6.53, 22.126], [8.606, 9.299, 23.887], [8.608, 5.418, 22.414], [9.087, 5.539, 20.16], [10.359, 6.533, 22.123], [1.607, 1.608, 23.937], [5.044, 3.008, 16.849], [1.7, 2.887, 19.718], [10.097, 9.178, 16.202], [10.411, 1.539, 19.772], [3.358, 8.005, 23.514], [5.107, 1.608, 23.938], [6.984, 6.267, 18.626], [2.954, 6.834, 14.097], [10.357, 1.282, 22.126], [3.108, 7.491, 18.018], [9.17, 5.04, 17.155], [5.108, 6.858, 23.939], [3.651, 6.852, 16.019], [6.857, 9.254, 21.93], [10.357, 4.005, 21.932], [8.564, 1.217, 20.407], [6.965, 8.272, 19.132], [8.594, 10.277, 17.158], [6.859, 8.003, 23.514], [5.118, 8.336, 19.843], [0.055, 4.048, 14.924], [5.104, 4.049, 23.887], [8.604, 4.051, 23.889], [4.421, 5.069, 17.414], [6.858, 1.281, 22.127], [9.634, 2.114, 13.469], [8.61, 6.858, 23.939], [5.108, 0.168, 22.414], [6.413, 1.691, 17.429], [1.569, 0.464, 20.408], [3.358, 4.005, 21.929], [3.222, 1.431, 19.833], [2.624, 4.531, 18.993], [1.606, 0.169, 22.411], [9.36, 1.59, 16.193], [5.108, 5.419, 22.414], [5.107, 9.299, 23.887], [8.606, 0.17, 22.414], [6.857, 4.004, 21.931], [4.413, 5.608, 19.999], [6.812, 1.652, 19.445], [1.606, 9.299, 23.885], [1.524, 8.444, 19.748], [4.028, 2.91, 18.658], [3.358, 9.253, 21.929], [10.358, 2.754, 23.515], [1.343, 8.797, 17.692], [1.607, 5.419, 22.414], [1.606, 6.858, 23.939], [1.445, 1.974, 16.946], [8.315, 4.802, 18.75], [1.606, 1.974, 14.052], [8.523, 6.075, 12.675], [2.015, 10.102, 16.005], [3.935, 2.004, 13.474], [9.507, 3.026, 18.668], [1.59, 7.415, 16.11], [7.529, 8.448, 17.087], [6.596, 8.375, 15.104], [7.206, 4.445, 13.719], [5.604, 6.247, 15.193], [4.673, 3.838, 14.807], [7.716, 2.116, 14.672], [4.688, 8.509, 15.896], [3.861, 1.581, 15.973], [5.623, 5.21, 18.787], [10.394, 7.388, 18.058], [6.744, 3.905, 16.094], [7.322, 10.281, 18.758], [10.141, 9.693, 12.991], [0.206, 0.202, 14.713], [8.324, 7.064, 14.603], [10.164, 6.593, 15.919]]}, "structure_after_r2SCAN": {"cell_angstrom": [10.5, 10.5, 29.0], "elements": "O O Si O O O O O O O Si O O O Si Si O O Si Si O O Si Si O O Si O Si Si O Si Si Si Si Si O Si Si O Si O Si O O O O O Si O O O O O O Si O O O O O O O Si O O Si O O O O O Hf O O Hf O O O O O Hf Hf Hf O Hf O O O O Hf O O O Hf O O Hf Hf O O O O O O O Hf O O O Hf Hf Hf O O O O O O O O Hf O O O Hf Hf Hf O Hf O Hf O O Hf O O O O Hf Hf Hf O O Al O Ce O Ce O O O Ce O O O Ce O O Al O O O O Ce O Ce", "tags": "01011101001011010000100101111100011100000000010100001111011111011111100021121221221111222221221111221121121221112112212122112112122221121122122111111111111111111111111", "positions_angstrom": [[8.918, 8.432, 8.24], [3.473, 0.329, 12.242], [9.775, 1.052, 7.006], [7.923, 10.217, 10.004], [9.77, 8.424, 10.767], [5.58, 0.689, 10.858], [4.837, 8.443, 7.838], [1.646, 8.492, 12.072], [6.283, 1.078, 8.454], [0.777, 1.049, 6.419], [5.89, 7.478, 11.029], [5.702, 6.305, 5.409], [0.711, 0.134, 10.775], [5.016, 6.722, 9.876], [7.134, 6.383, 6.282], [0.329, 9.337, 11.664], [3.78, 4.45, 5.154], [2.109, 9.531, 5.294], [1.842, 8.138, 6.135], [5.511, 2.351, 7.808], [6.349, 6.729, 12.355], [2.535, 3.349, 7.108], [4.111, 5.93, 5.805], [8.807, 3.38, 10.266], [6.579, 3.515, 7.585], [9.841, 0.654, 18.312], [0.484, 1.376, 9.784], [3.52, 3.678, 11.915], [6.085, 4.949, 14.731], [8.513, 8.738, 9.766], [4.159, 5.885, 7.429], [8.142, 3.76, 7.307], [2.794, 3.078, 8.677], [0.418, 3.25, 13.424], [2.289, 4.512, 11.29], [1.778, 7.001, 12.774], [8.94, 2.442, 6.707], [2.239, 0.499, 5.992], [9.228, 8.556, 6.649], [8.087, 7.658, 5.88], [5.133, 6.892, 8.272], [8.111, 5.044, 6.282], [3.501, 2.99, 5.844], [4.367, 2.756, 8.877], [4.866, 2.257, 6.334], [0.237, 6.675, 13.29], [2.849, 6.98, 5.486], [8.725, 4.582, 11.324], [3.508, 9.333, 8.167], [3.264, 0.193, 7.273], [6.653, 6.576, 7.824], [2.259, 8.384, 7.704], [7.372, 7.729, 10.327], [2.278, 6.107, 11.501], [1.573, 6.01, 19.96], [4.346, 10.152, 11.092], [0.204, 7.961, 6.192], [2.294, 4.271, 9.667], [7.601, 2.296, 10.459], [2.822, 0.406, 18.012], [5.108, 8.786, 11.55], [0.957, 4.067, 12.148], [8.663, 4.085, 8.818], [6.876, 0.944, 9.96], [3.553, 9.784, 9.71], [10.221, 2.622, 10.451], [2.591, 1.1, 16.551], [1.908, 1.803, 9.173], [7.665, 10.632, 15.016], [9.102, 10.183, 6.397], [2.8, 1.732, 5.061], [9.939, 0.973, 8.626], [10.17, 8.057, 23.233], [4.909, 1.076, 20.084], [6.562, 4.013, 18.68], [6.67, 2.809, 23.235], [1.423, 4.973, 17.066], [1.423, 4.102, 23.607], [3.17, 1.334, 21.846], [5.946, 1.704, 13.52], [10.169, 9.308, 21.649], [3.17, 2.808, 23.233], [-0.055, 3.605, 16.673], [3.194, 7.704, 19.876], [8.535, 8.394, 19.893], [10.156, 7.384, 19.798], [8.42, 1.663, 23.659], [3.17, 6.585, 21.847], [6.671, 6.584, 21.847], [8.419, 9.352, 23.607], [8.421, 5.472, 22.134], [8.922, 5.708, 19.881], [10.171, 6.586, 21.843], [1.419, 1.661, 23.657], [5.139, 3.169, 16.738], [1.571, 3.169, 19.355], [10.006, 9.585, 16.2], [10.226, 2.019, 19.668], [3.17, 8.058, 23.234], [4.92, 1.662, 23.659], [6.886, 6.533, 18.353], [2.894, 6.793, 13.929], [10.17, 1.335, 21.847], [2.988, 7.589, 17.814], [9.101, 5.324, 16.833], [4.921, 6.912, 23.659], [3.598, 6.982, 15.819], [6.669, 9.307, 21.651], [10.169, 4.059, 21.653], [8.366, 1.873, 20.318], [6.828, 8.535, 19.006], [8.25, 10.803, 17.106], [6.672, 8.057, 23.234], [4.947, 8.47, 19.628], [-0.04, 4.22, 14.67], [4.916, 4.102, 23.608], [8.417, 4.104, 23.609], [4.342, 5.262, 17.193], [6.67, 1.335, 21.847], [9.615, 2.264, 13.216], [8.423, 6.911, 23.659], [4.92, 0.221, 22.134], [6.575, 1.798, 17.255], [1.342, 0.751, 20.153], [3.17, 4.058, 21.649], [3.022, 1.659, 19.621], [2.567, 4.767, 18.646], [1.419, 0.222, 22.132], [9.225, 1.943, 15.949], [4.92, 5.472, 22.135], [4.92, 9.352, 23.607], [8.419, 0.223, 22.134], [6.67, 4.057, 21.651], [4.308, 5.747, 19.786], [6.62, 1.929, 19.44], [1.418, 9.352, 23.605], [1.417, 8.653, 19.523], [3.943, 3.071, 18.415], [3.17, 9.306, 21.65], [10.17, 2.808, 23.235], [1.364, 8.966, 17.465], [1.419, 5.472, 22.135], [1.419, 6.912, 23.659], [1.361, 2.148, 16.607], [8.222, 4.982, 18.422], [1.581, 2.17, 13.848], [8.495, 6.267, 12.519], [2.032, 10.304, 15.747], [3.875, 2.173, 13.366], [9.398, 3.451, 18.397], [1.559, 7.73, 15.826], [7.327, 8.898, 16.994], [6.549, 8.645, 14.988], [7.23, 4.65, 13.612], [5.595, 6.448, 15.066], [4.74, 3.974, 14.702], [7.682, 2.359, 14.341], [4.58, 8.672, 15.675], [3.906, 1.756, 15.864], [5.528, 5.496, 18.554], [10.365, 7.593, 17.804], [6.795, 4.131, 15.973], [7.172, 10.562, 18.882], [10.064, 9.766, 13.01], [0.115, 0.423, 14.704], [8.301, 7.337, 14.431], [10.146, 6.81, 15.707]]}, "run_times": ["melt and quench of 2 cells with the learned potential PET-MAD, 64 runs (167 atoms): 2,063 to 5,557 s each on 4 vCPUs (AMD EPYC, Intel Xeon).", "r²SCAN relaxation, 128 runs (167 atoms): 404 to 10,695 s each on 16 vCPUs (AMD EPYC, Intel Xeon).", "HSE06 single point, 3 runs (167 atoms): 471 to 1,102 s each on 16 vCPUs (AMD EPYC, Intel Xeon)."]}